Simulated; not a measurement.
{"formula": "RbGaAs", "space_group": "C2/m", "property": "effective masses", "method": {"name": "r²SCAN+rVV10 without spin–orbit coupling or phonons, as the bare bands' conductivity masses, averaged over each edge's carriers at 300 K", "program": "The DFT code and BoltzTraP2 26.3.1", "known_error": "In our tests against HSE06 with spin–orbit coupling, r²SCAN's mean masses were 8% off for the electrons of 12 semiconductors and 13% off for the holes of nine, which were mostly too light."}, "notes": ["A carrier's mass is the harmonic mean over directions.", "The distance to the next band is the least at one k-point, among the states within 0.1 eV of the edge.", "Coordinates of k are in the reciprocal axes of the conventional cell."], "caution": "The crystal's structure or ground state is in some doubt; see the notes after the results.", "values": {"electron_mass_mₑ": 0.23, "electron_masses_by_direction_mₑ": {"along b": 0.14, "at 3° from [10−1]": 0.27, "at 15° from [101]": 0.43}, "electron_density_of_states_mass_mₑ": 0.39, "effective_density_of_conduction_states_at_300_K_per_cm3": 6.2e+18, "conduction_bottom_at": "near k = (0.6, 0, −0.17)", "distance_to_the_next_conduction_band_eV": 0.99, "hole_mass_mₑ": 0.63, "hole_masses_by_direction_mₑ": {"at 8° from a": 0.3, "along b": 1.2, "at 8° from the normal to the ab plane": 1.7}, "hole_density_of_states_mass_mₑ": 1.2, "effective_density_of_valence_states_at_300_K_per_cm3": 3.1e+19, "valence_top_at": "near k = (1, 0.07, 0)", "distance_to_the_next_valence_band_eV": 0.6}, "structure": {"cell": {"a": 10.703, "b": 4.155, "c": 7.836, "beta": 99.11}, "sites": [["Rb", "4i", 0.1188, 0, 0.333], ["Ga", "4i", 0.3837, 0, 0.0378], ["As", "4i", 0.1818, 0, 0.8083]], "relaxed_in": "r²SCAN+rVV10", "starting_structure": "a calculated one from the Alexandria database"}, "ground_state": {"method": "r²SCAN+rVV10", "program": "dft", "energy_above_hull_meV_per_atom": 24, "magnetic_order": "none"}, "notes_on_the_results": {"notes": ["The remaining notes are on the crystal's structure and ground state.", "At its size, the gap in r²SCAN+rVV10 is typically 20 to 40% too narrow, by our tests, and can be under half the real one."]}, "run_times": {"this_property": ["r²SCAN+rVV10 single point with band energies, 2 runs (6 atoms, 162 k-points): 9 s (bands at 2 k-points) and 11 s (bands at 88 k-points) on 4 vCPUs (AMD EPYC).", "r²SCAN+rVV10 single point with band energies, 4 runs (6 atoms, 162 k-points): from 6 s (bands at 271 k-points) to 9 s (bands at 320 k-points) on 16 vCPUs (AMD EPYC), summing to 30 s.", "BoltzTraP2, band interpolation and Boltzmann transport (6 atoms, 2 bands, 580 irreducible k-points): 6 s on 4 vCPUs (Intel Xeon).", "Together these used 9.7 vCPU-minutes."]}}